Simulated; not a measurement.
{"formula": "Ba2SrSnSe4", "space_group": "P2/m", "property": "refractive index and optical absorption", "method": {"name": "r²SCAN+rVV10 by independent particles, moved to HSE06's gap, without excitons, local fields, phonons or spin–orbit coupling", "program": "dft", "known_error": "In our tests on 54 crystals with direct gaps over 1.2 eV, it missed the refractive index measured below the gap by 3% on average, while Abbe numbers were about a quarter too high, and absorption near the edge was often only half the measured."}, "notes": ["The onsets share the error of HSE06's gap. In our tests on 150 semiconductors to which it gave 1 to 4 eV, HSE06 missed the measured gap by 0.3 eV on average, and was up to about 1 eV too narrow in ionic ones.", "Coordinates of k are in the reciprocal axes of the conventional cell.", "The remaining notes are on the crystal's structure and ground state.", "The gap in r²SCAN+rVV10 is typically 20 to 30% too narrow, by our tests."], "caution": "Some of these results are doubtful; see the notes after them.", "values": {"refractive_index_at_long_wavelengths": 2.55, "electronic_permittivity": 6.51, "refractive_index_at_589_nm": 2.81, "refractive_index_at_589_nm_by_polarisation": {"at 7° from a": 2.78, "nearly perpendicular to the ab plane": 2.81, "along b": 2.84}, "birefringence_at_long_wavelengths": 0.039, "birefringence_at_589_nm": 0.06, "abbe_number": null, "onset_of_direct_absorption_at_1_per_μm_eV": 2.56, "onset_above_band_gap_eV": 0.21, "onset_of_direct_absorption_at_10_per_μm_eV": 3.07, "direct_absorption_at_589_nm_per_μm": 0, "efficiency_of_an_ideal_solar_cell_0.5_μm_thick_by_direct_absorption_percent": 10.5}, "structure": {"cell": {"a": 7.795, "b": 4.507, "c": 7.82, "beta": 109.43}, "sites": [["Ba", "1a", 0, 0, 0], ["Ba", "1f", 0, 0.5, 0.5], ["Sr", "1e", 0.5, 0.5, 0], ["Sn", "1g", 0.5, 0, 0.5], ["Se", "2m", 0.266, 0, 0.7531], ["Se", "2n", 0.2672, 0.5, 0.2577]], "relaxed_in": "r²SCAN+rVV10", "starting_structure": "a calculated one from the Alexandria database"}, "ground_state": {"method": "r²SCAN+rVV10", "program": "dft", "energy_above_hull_meV_per_atom": 61, "magnetic_order": "none"}, "notes_on_the_results": {"notes": ["Every transition is moved up by 0.33 eV, which makes the least direct gap 2.45 eV, as in HSE06. The band gap in HSE06 is 2.35 eV, and without phonons nothing is absorbed between the two.", "The transition across r²SCAN+rVV10's least direct gap, at the zone-boundary point k = (0.5, 0, 0), is weak: its Kane energy 2|p|²/m is 0.93 eV, as a mean over polarisations. The first transition at that point whose mean Kane energy is 1 eV or more lies 0.96 eV higher.", "Some polarisation reaches 1 per μm at 2.48 eV, and at 2.95 eV all of them do, a spread of 0.47 eV. The first polarisation lies at 51° from a and the last at 32° from c, 90° apart.", "Up to 9 eV, the mean ε₂, smoothed by 0.1 eV, has peaks of 12 at 4.2 eV and 5.7 at 7.1 eV.", "The mean index rises by 0.2964 from 656 to 486 nm, for an Abbe number of 6.1, which doesn't count, since the crystal absorbs at or near those wavelengths.", "Sunlight (AM1.5G) offers 8.2 mA/cm² above the band gap of 2.35 eV, of which a film 500 nm thick on a mirror, with no reflection at its front, absorbs 5.6 by direct transitions. With only the radiative loss of a perfect absorber with that gap, a film's efficiency would be 10.5%.", "Spin–orbit coupling, which is left out, narrows the least direct gap by 0.05 eV, and may move the onsets by as much."]}, "run_times": {"this_property": ["HSE06 single point with band energies (8 atoms, 45 k-points, bands at 9 k-points): 17 s on 16 vCPUs (AMD EPYC).", "r²SCAN+rVV10 single point with independent-particle optics (8 atoms, 54 k-points, 115 bands, k·p interpolation between the k-points): 57 s on 4 vCPUs (AMD EPYC).", "r²SCAN+rVV10 single point with independent-particle optics (8 atoms, 54 k-points, 1 k-point for the optics, 32 empty bands): 27 s on 4 vCPUs (AMD EPYC).", "Together these used 10 vCPU-minutes."]}}